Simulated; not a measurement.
{"material": "amorphous SiO₂/largely crystalline HfO₂ with an oxide layer of 50% Gd and 50% Zr", "family": "dipole layers between amorphous silica and largely crystalline hafnia", "design": {"dopant": "Gd", "codopant": "Zr", "share": 50}, "added_cations_1e14_per_cm2": {"Gd": 3.63, "Zr": 3.63}, "method": "Learned potentials made this structure. NEP89 quenched the two films, and PET-MAD relaxed them, and then, with every mass set to 25 u, melted the middle of the stack at 5000 K, held it at 3200 K for 4.5 ps, cooled it to 1400 K in 9 ps and then to 100 K, and relaxed it. r²SCAN in VASP at 420 eV (PAW, Γ point, dipole correction) then relaxed it for up to 12 steps, towards 0.12 eV/Å. Atoms tagged 0 stayed where the potentials put them, and those tagged 2 moved as one body. A threshold shift is the vacuum step of a blank, which is the same stack with a layer of HfO₂, less this stack's. The learned potential is poor for open 4f shells, so it melted Y in place of Gd, and only the DFT relaxation tells the two apart. There Gd is trivalent, with its 4f electrons held in the core, so their levels are left out of the gap. Our DFT code has no PAW file of Eu, Gd or Yb with 4f in the core, so VASP calculated these cells. The undoped ones are our DFT code's.", "check_against_measurements": "This method missed its check: for six elements, differences between mean shifts were 0.32 V off, where 0.25 was allowed and predicting no change gives 0.44. That supports a large change's direction, and not its size. The other quantities are unchecked. Measured with Gd alone, in other stacks: about −0.35 V from a cap of unknown dose, though +0.11 V without the gate's silicon overlayer (Caraveo-Frescas et al., Applied Physics Letters, 2012). No measured shift was compared for Zr.", "limits": "There is no silicon channel, gate metal or fixed charge, and the layer was put at the interface by hand. The potentials have no explicit long-range electrostatics. PET-MAD's energies favour large dipoles more than r²SCAN's do, so it probably exaggerates differences between layers. The slab's free faces can set its gap. The melt's height is fixed by an assumed volume for each oxide, which the added thickness mostly repeats.", "note": "This is one small glass. Its step scatters from glass to glass by 0.6 to 1.2 V, depending on the layer, so only the mean of many is a prediction. A state's shares are of its weight inside VASP's PAW spheres, and another division would give other shares.", "zero_of_the_shifts": "The blank only adds HfO₂ to HfO₂, which should shift nothing, yet its vacuum step lies 0.26 ± 0.05 V from that of the stack with no layer, for an unknown cause. So the zero of these shifts is unsure by about that much, and those from the blank were mostly more negative than the measured ones. This layer's mean shift is negative from the blank and positive from the stack with no layer, so the calculation doesn't show which way it moves a threshold.", "threshold_shift_of_all_cells_V": {"mean": -0.202, "standard_error": 0.063, "cells": 128, "mean_from_the_stack_with_no_layer": 0.063}, "r2SCAN": {"vacuum_step_hafnia_less_silica_eV": -2.213, "slab_gap_eV": 3.807, "highest_filled_state_shares": {"O": 0.92, "Si": 0.0, "Hf": 0.01, "Gd": 0.03, "Zr": 0.05}, "lowest_empty_state_shares": {"O": 0.15, "Si": 0.0, "Hf": 0.84, "Gd": 0.0, "Zr": 0.0}, "threshold_shift_V": 1.158, "largest_force_left_eV_per_angstrom": 0.141, "dopants": {"Gd": {"effective_coordination_number": 4.93, "oxygen_bond_angstrom": 2.28, "share_of_its_oxygens_on_Si": 0.35, "share_of_its_oxygens_on_Hf": 0.41}, "Zr": {"effective_coordination_number": 5.14, "oxygen_bond_angstrom": 2.091, "share_of_its_oxygens_on_Si": 0.36, "share_of_its_oxygens_on_Hf": 0.59}}, "Si_O_Si_bridges": 42, "oxygens_on_one_Si": 12, "O_O_bonds": 0}, "structure_from_the_learned_potentials": {"cell_angstrom": [10.5, 10.5, 29.0], "elements": "O Si O O O Si Si Si Si O O Si O O Si O O Si O O O Si O O O O O Si Si Si O O O O O Si O Si O Si O O O Si Si O O O Si Si O O Si O Si O O O O O O Si O O Si O O O O O O Si Hf O O Hf O Hf O Hf O O Hf O Hf O O O O O Hf Hf Hf O O Hf O O O Hf O Hf O Hf O O O O Hf Hf Hf Hf O Hf O O O Hf O O O O O Hf O Hf O O O O Hf O O O O Hf O O O O O Hf O O O O O Gd Gd Zr O O Zr Gd Zr O Zr O Gd O O O O O O O", "tags": "0001011010000111101011011110001101000101110000011001111010000110010101112222112111222211111122212211222211112211122221122121221111122111212222111111111111111111111111", "positions_angstrom": [[9.705, 2.914, 5.252], [5.353, 4.503, 6.663], [2.316, 9.972, 5.777], [5.941, 3.709, 10.611], [0.91, 6.389, 7.593], [6.915, 7.869, 13.298], [7.324, 7.543, 16.305], [0.956, 6.766, 5.994], [4.045, 7.018, 12.59], [6.154, 0.969, 7.859], [7.594, 1.298, 5.69], [10.492, 2.656, 8.403], [0.578, 3.699, 7.307], [7.593, 8.697, 10.008], [4.74, 2.606, 10.939], [1.488, 7.059, 10.082], [2.184, 10.069, 10.309], [9.18, 1.547, 6.029], [5.482, 10.132, 10.054], [6.654, 5.392, 6.284], [1.019, 4.476, 11.564], [2.359, 9.456, 11.827], [1.204, 1.643, 8.78], [3.535, 6.722, 14.132], [6.673, 9.203, 12.4], [5.215, 1.744, 12.197], [9.12, 4.349, 12.345], [7.882, 5.614, 7.289], [3.874, 9.891, 6.314], [2.011, 6.292, 8.778], [8.327, 7.084, 13.152], [6.429, 6.256, 9.958], [5.508, 2.968, 6.146], [3.382, 5.841, 11.701], [10.183, 0.298, 5.679], [0.75, 9.684, 6.242], [4.953, 0.424, 5.611], [7.779, 7.156, 9.576], [9.308, 1.839, 7.627], [2.555, 4.639, 10.962], [10.151, 10.454, 10.149], [3.334, 3.303, 11.382], [0.666, 5.363, 5.17], [6.073, 1.426, 6.293], [3.725, 6.947, 6.476], [9.153, 5.271, 6.445], [5.13, 4.514, 8.284], [2.416, 4.798, 9.364], [10.13, 3.575, 11.333], [10.303, 4.247, 5.986], [4.221, 5.457, 6.018], [9.951, 3.454, 9.719], [1.013, 0.06, 9.25], [7.787, 0.637, 11.038], [6.298, 4.731, 9.396], [3.804, 10.355, 7.878], [10.066, 2.023, 11.79], [2.442, 7.147, 5.54], [4.506, 8.368, 6.239], [0.769, 9.697, 7.876], [0.193, 8.203, 5.777], [6.831, 9.803, 10.884], [7.884, 8.543, 17.506], [7.91, 7.113, 7.94], [4.909, 0.551, 8.828], [3.657, 8.469, 11.99], [7.689, 4.542, 8.51], [4.342, 1.858, 9.563], [3.37, 6.848, 8.072], [2.422, 0.14, 12.992], [9.061, 6.56, 10.272], [9.377, 0.591, 11.418], [0.858, 6.638, 23.391], [0.85, 2.636, 21.823], [0.858, 5.162, 22.007], [4.356, 1.384, 23.403], [0.974, 9.112, 18.051], [1.0, 7.917, 19.72], [2.608, 5.488, 23.823], [0.765, 2.665, 19.673], [1.02, 8.462, 15.185], [8.056, 3.773, 18.053], [6.105, 4.048, 22.297], [6.108, 0.236, 23.83], [0.854, 1.381, 23.403], [7.854, 10.415, 22.009], [6.173, 9.154, 20.196], [2.636, 9.189, 20.207], [7.76, 1.971, 15.544], [0.38, 5.962, 13.834], [8.084, 2.456, 19.586], [4.425, 8.12, 19.649], [7.856, 6.637, 23.394], [4.352, 7.885, 21.816], [0.856, 10.416, 22.002], [6.183, 1.868, 16.851], [2.605, 2.678, 23.778], [7.851, 2.638, 21.818], [9.785, 10.231, 15.824], [1.718, 6.571, 15.086], [6.108, 7.927, 23.771], [7.855, 1.386, 23.402], [4.357, 10.412, 22.014], [2.606, 4.046, 22.302], [0.796, 3.793, 17.931], [8.194, 6.166, 18.739], [9.578, 4.271, 15.814], [9.562, 8.692, 20.066], [6.106, 9.299, 22.299], [9.605, 9.302, 22.288], [2.326, 5.26, 18.234], [10.153, 8.54, 16.694], [5.204, 1.286, 15.211], [4.356, 6.632, 23.398], [2.6, 7.93, 23.768], [9.598, 2.682, 23.779], [7.852, 7.887, 21.808], [9.682, 5.207, 17.699], [2.414, 1.476, 19.523], [9.607, 5.493, 23.821], [4.355, 5.161, 22.008], [9.838, 1.611, 18.75], [9.606, 7.933, 23.758], [4.138, 2.832, 19.644], [4.352, 2.634, 21.818], [2.604, 9.298, 22.294], [2.434, 3.981, 20.122], [6.891, 4.723, 14.334], [9.622, 3.764, 20.249], [4.246, 4.544, 18.578], [6.344, 5.04, 18.387], [9.607, 0.238, 23.819], [6.106, 5.486, 23.822], [5.887, 6.699, 19.497], [2.84, 6.896, 19.186], [7.711, 7.961, 19.6], [2.601, 0.236, 23.822], [6.172, 3.582, 20.009], [7.855, 5.165, 22.006], [0.858, 7.887, 21.805], [6.103, 2.679, 23.772], [9.604, 4.05, 22.302], [7.147, 1.175, 18.459], [8.793, 6.811, 16.003], [6.792, 8.221, 14.917], [4.356, 3.631, 14.244], [4.488, 1.604, 18.12], [9.786, 2.013, 16.291], [0.05, 6.847, 11.658], [8.856, 5.28, 14.182], [3.06, 5.414, 16.298], [0.424, 6.087, 19.192], [2.907, 0.061, 18.045], [6.41, 2.535, 13.799], [4.98, 5.141, 15.236], [5.648, 6.89, 12.876], [0.511, 10.249, 14.062], [0.749, 1.654, 14.608], [3.161, 1.66, 14.45], [6.201, 6.434, 16.721], [0.714, 6.454, 16.837], [4.286, 9.172, 18.008], [9.483, 10.286, 12.809], [2.515, 0.602, 16.265], [5.748, 3.85, 16.7], [1.053, 8.686, 12.407]]}, "structure_after_r2SCAN": {"cell_angstrom": [10.5, 10.5, 29.0], "elements": "O Si O O O Si Si Si Si O O Si O O Si O O Si O O O Si O O O O O Si Si Si O O O O O Si O Si O Si O O O Si Si O O O Si Si O O Si O Si O O O O O O Si O O Si O O O O O O Si Hf O O Hf O Hf O Hf O O Hf O Hf O O O O O Hf Hf Hf O O Hf O O O Hf O Hf O Hf O O O O Hf Hf Hf Hf O Hf O O O Hf O O O O O Hf O Hf O O O O Hf O O O O Hf O O O O O Hf O O O O O Gd Gd Zr O O Zr Gd Zr O Zr O Gd O O O O O O O", "tags": "0001011010000111101011011110001101000101110000011001111010000110010101112222112111222211111122212211222211112211122221122121221111122111212222111111111111111111111111", "positions_angstrom": [[9.705, 2.914, 5.252], [5.353, 4.503, 6.663], [2.316, 9.972, 5.777], [5.903, 3.722, 10.624], [0.91, 6.389, 7.593], [6.904, 7.897, 13.162], [7.361, 7.643, 16.067], [0.956, 6.766, 5.994], [4.052, 7.049, 12.451], [6.154, 0.969, 7.859], [7.594, 1.298, 5.69], [10.492, 2.656, 8.403], [0.578, 3.699, 7.307], [7.669, 8.69, 10.019], [4.662, 2.63, 10.876], [1.517, 7.101, 10.063], [2.29, 10.064, 10.148], [9.18, 1.547, 6.029], [5.538, 10.171, 10.033], [6.654, 5.392, 6.284], [0.952, 4.476, 11.551], [2.531, 9.491, 11.65], [1.204, 1.643, 8.78], [3.501, 6.88, 13.988], [6.609, 9.231, 12.314], [5.122, 1.75, 12.127], [8.995, 4.154, 12.354], [7.882, 5.614, 7.289], [3.874, 9.891, 6.314], [2.011, 6.292, 8.778], [8.323, 7.155, 12.952], [6.436, 6.263, 9.964], [5.508, 2.968, 6.146], [3.372, 5.822, 11.648], [10.183, 0.298, 5.679], [0.75, 9.684, 6.242], [4.953, 0.424, 5.611], [7.802, 7.142, 9.569], [9.308, 1.839, 7.627], [2.477, 4.646, 10.952], [10.223, 10.368, 10.164], [3.244, 3.283, 11.355], [0.666, 5.363, 5.17], [6.073, 1.426, 6.293], [3.725, 6.947, 6.476], [9.153, 5.271, 6.445], [5.13, 4.514, 8.284], [2.366, 4.791, 9.353], [10.099, 3.546, 11.317], [10.303, 4.247, 5.986], [4.221, 5.457, 6.018], [9.916, 3.444, 9.702], [1.043, 0.06, 9.215], [7.881, 0.631, 11.082], [6.296, 4.741, 9.392], [3.804, 10.355, 7.878], [10.186, 1.981, 11.72], [2.442, 7.147, 5.54], [4.506, 8.368, 6.239], [0.769, 9.697, 7.876], [0.193, 8.203, 5.777], [6.889, 9.832, 10.838], [7.918, 8.636, 17.264], [7.91, 7.113, 7.94], [4.909, 0.551, 8.828], [3.801, 8.469, 11.744], [7.689, 4.542, 8.51], [4.304, 1.872, 9.509], [3.37, 6.848, 8.072], [2.63, 0.235, 12.71], [9.076, 6.484, 10.218], [9.49, 0.543, 11.445], [0.921, 6.647, 22.991], [0.913, 2.644, 21.422], [0.921, 5.17, 21.607], [4.419, 1.393, 23.003], [1.096, 9.173, 17.73], [1.119, 7.937, 19.337], [2.671, 5.496, 23.423], [0.851, 2.591, 19.322], [1.038, 8.461, 15.022], [8.067, 3.784, 17.746], [6.168, 4.056, 21.897], [6.171, 0.244, 23.429], [0.917, 1.39, 23.002], [7.917, 10.423, 21.608], [6.222, 9.193, 19.826], [2.724, 9.188, 19.845], [7.906, 2.168, 15.176], [0.403, 6.031, 13.635], [8.13, 2.443, 19.231], [4.494, 8.157, 19.266], [7.92, 6.646, 22.993], [4.416, 7.893, 21.415], [0.919, 10.425, 21.601], [6.326, 2.039, 16.457], [2.668, 2.686, 23.377], [7.914, 2.646, 21.417], [9.964, 10.373, 15.653], [1.712, 6.586, 14.937], [6.172, 7.936, 23.37], [7.918, 1.394, 23.001], [4.42, 10.421, 21.614], [2.669, 4.054, 21.901], [0.907, 3.728, 17.618], [8.271, 6.207, 18.459], [9.654, 4.445, 15.702], [9.647, 8.702, 19.678], [6.169, 9.308, 21.898], [9.668, 9.31, 21.887], [2.401, 5.249, 17.954], [10.159, 8.653, 16.46], [5.391, 1.489, 14.845], [4.42, 6.64, 22.998], [2.663, 7.939, 23.368], [9.662, 2.69, 23.379], [7.915, 7.896, 21.408], [9.792, 5.145, 17.665], [2.483, 1.459, 19.048], [9.67, 5.501, 23.421], [4.418, 5.17, 21.608], [9.869, 1.583, 18.483], [9.67, 7.941, 23.358], [4.212, 2.813, 19.233], [4.416, 2.642, 21.418], [2.668, 9.307, 21.893], [2.51, 3.926, 19.769], [6.982, 4.894, 14.183], [9.699, 3.82, 19.812], [4.317, 4.572, 18.291], [6.393, 5.078, 18.078], [9.67, 0.246, 23.419], [6.169, 5.494, 23.421], [5.95, 6.738, 19.183], [2.936, 6.944, 18.767], [7.768, 7.993, 19.272], [2.664, 0.244, 23.422], [6.218, 3.591, 19.669], [7.919, 5.173, 21.606], [0.921, 7.895, 21.404], [6.166, 2.687, 23.372], [9.667, 4.058, 21.902], [7.147, 1.235, 18.105], [8.834, 7.017, 15.666], [6.75, 8.336, 14.736], [4.54, 3.862, 13.852], [4.524, 1.674, 17.629], [9.951, 2.162, 15.97], [0.022, 7.086, 11.604], [8.917, 5.396, 14.084], [3.074, 5.401, 16.028], [0.588, 6.034, 19.019], [3.022, 0.073, 17.509], [6.69, 2.761, 13.361], [5.05, 5.324, 14.931], [5.644, 6.852, 12.822], [0.861, 10.336, 13.991], [0.926, 1.823, 14.355], [3.427, 1.85, 13.959], [6.268, 6.513, 16.492], [0.714, 6.476, 16.689], [4.373, 9.173, 17.6], [9.689, 10.24, 12.815], [2.598, 0.367, 15.659], [5.792, 3.974, 16.394], [1.279, 8.761, 12.366]]}, "run_times": ["melt and quench of 2 cells with the learned potential PET-MAD, 64 runs (166 atoms): 2,068 to 4,930 s each on 4 vCPUs (AMD EPYC, Intel Xeon).", "r²SCAN relaxation in VASP, 128 runs (166 atoms): 1,004 to 11,550 s each on 16 vCPUs (AMD EPYC, Intel Xeon).", "HSE06 single point in VASP, 4 runs (166 atoms): 1,607 to 2,056 s each on 16 vCPUs (AMD EPYC, Intel Xeon)."]}